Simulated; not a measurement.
{"reaction": "W(NEt2)6 → W(NHEt)(NEt2)5 + C2H4", "what": "Loss of an alkene from NEt2 in hexakis(diethylamido)tungsten, in the gas", "ligands": {"NEt2": "diethylamido", "NHEt": "ethylamido"}, "about": "Each species is calculated as one uncharged molecule in vacuum, in its lowest form found, whatever its form in a real solid, liquid or vapour. Molecules are chosen to fill series, and some have never been made.", "series": ["Loss of an alkene from X in WX6, in the gas"], "method": {"program": "The DFT code, in Gaussian basis sets, with all electrons and scalar relativity (X2C).", "structures": "Shapes, conformers and spins were searched with the learned potential OrbMol-v2. The lowest few of each spin were then relaxed in PBE0-D3(BJ), which also gave the harmonic vibrations. That used x2c-TZVPPall on C and H, and the energies' basis on other atoms.", "energies": "Single points on those structures, each with a search for lower electronic states, in x2c-TZVPPall (quadruple zeta from K on) with added diffuse functions, and with no counterpoise correction. Open shells are unrestricted, and so is a singlet where that lowers it. Each species has the spin that is lowest in ωB97M-V, which is the main method. ωB97M(2) is a double hybrid.", "thermal_terms": "An ideal gas at 1 bar, of rigid rotors with PBE0-D3(BJ)'s unscaled harmonic vibrations. The entropy of modes under about 100 cm⁻¹ is damped by Grimme's formula. Only one conformer counts, so entropies and free energies of floppy molecules are rough. All the methods share these terms, and the spin–orbit shift.", "charges_and_bond_orders": "Intrinsic charges and spin populations come from the DFT code's own form of intrinsic atomic orbitals, and bond orders are Wiberg–Mayer indices in similar orbitals.", "spin_orbit_coupling": "Its shift is that of self-consistent two-component PBE0, in a triple-zeta basis with spin–orbit core potentials on heavy atoms. A light degenerate radical has its first-order lowering instead, and a free F, Cl or Br atom has its hydride's shift plus that lowering (an atom's from the DFT code's built-in PBE atom)."}, "check_against_measurements": "This kind of step is unchecked, as the check had no such case. On 16 measured enthalpies of reductive elimination (of H2, CH4, SiH4 or a halogen, mostly from groups 13 and 14), ωB97M-V is off by a mean of 11 kJ/mol (3.7%), and passes the marks that were set beforehand.", "check_of_the_search": "Of 139 random reactions that were searched again, with 2.5 times the effort and other random starts, 0 of 263 species and 2 of 32 saddles came out over 4 kJ/mol lower. The largest fall in a barrier was 41 kJ/mol (13%). The reaction enthalpies moved by a mean of 0.1 kJ/mol (0.04%). That leaves out 1 whose repeat hadn't ended.", "products_less_reactants": {"enthalpy_at_298_K_kJ_per_mol": {"ωB97M-V": 41.6, "PBE0-D3(BJ)": 55.4, "r²SCAN-D4": 44.4, "ωB97M(2)": 50.1}, "agreement": "The 4 values agree on its sign. They span 14 kJ/mol, or 33% of ωB97M-V's.", "its_parts_kJ_per_mol": {"ωB97M-V electronic energy": 55.7, "spin–orbit shift": 0.0, "PBE0-D3(BJ) zero-point energy": -18.1, "heating to 298 K": 4.0}, "PBE0-D3(BJ)_entropy_at_298_K_J_per_mol_K": 190, "ωB97M-V_Gibbs_energy_at_1_bar_kJ_per_mol": {"298 K": -15, "500 K": -54, "700 K": -93}, "D3(BJ)_dispersion's_part_of_PBE0's_value_kJ_per_mol": 30.3}, "barrier": {"path": "One step, in the reactant's spin, in which a hydrogen moves from the alkyl group's second carbon to the ligand's donor atom, whose bond to that group breaks. No other mechanism was searched, and one may be faster.", "search": "It's the lowest found in 48 tries with the learned potential OrbMol-v2, refined in PBE0-D3(BJ). Only the potential's own saddle, which lies close by, was followed downhill to both sides.", "check_against_measurements": "This kind of step is unchecked, as the check had no such case. A check on 9 measured activation energies (of β-hydride elimination from alkyls of B, Al and Ga, and of the decay of SiH4, Si2H6 and GeH4) missed its marks, as only 5 gave a saddle in PBE0. With ωB97M-V added for such saddles, 9 of the same cases give one, and ωB97M-V is off by a mean of 10 kJ/mol (6.3%), and most on Si2H6, whose saddle lies under its products. Its changes between like molecules are 83% off, and too few are clear for a verdict.", "from_the_separate_reactants_to_the_saddle_without_tunnelling": {"enthalpy_at_298_K_kJ_per_mol": {"ωB97M-V": 272.2, "PBE0-D3(BJ)": 268.4, "r²SCAN-D4": 259.5, "ωB97M(2)": 276.5}, "agreement": "The 4 values agree on its sign. They span 17 kJ/mol, or 6% of ωB97M-V's.", "its_parts_kJ_per_mol": {"ωB97M-V electronic energy": 287.2, "spin–orbit shift": -0.3, "PBE0-D3(BJ) zero-point energy": -12.7, "heating to 298 K": -2.0}, "PBE0-D3(BJ)_entropy_at_298_K_J_per_mol_K": -5, "ωB97M-V_Gibbs_energy_at_1_bar_kJ_per_mol": {"298 K": 274, "500 K": 272, "700 K": 270}, "D3(BJ)_dispersion's_part_of_PBE0's_value_kJ_per_mol": -3.5}, "saddle_in_PBE0-D3(BJ)": {"imaginary_wavenumber_cm⁻¹": 1090, "breaking": [{"bond": "C–H", "length_Å": 1.648, "order": 0.3}, {"bond": "N–C", "length_Å": 1.535, "order": 0.9}], "forming": [{"bond": "N–H", "length_Å": 1.161, "order": 0.56}], "moving_hydrogen's_intrinsic_charge_e": 0.26, "centre's_intrinsic_charge_e": 1.61, "atoms_Å": "W 0.000 0.000 0.000; C 0.690 -3.966 0.958; C -0.125 -3.034 0.073; N -0.567 -1.803 0.712; C -1.383 -2.096 1.885; C -2.571 -3.020 1.663; H 1.048 -4.808 0.363; H 0.104 -4.372 1.783; H 1.560 -3.459 1.376; H -0.994 -3.589 -0.301; H 0.462 -2.781 -0.801; H -0.742 -2.539 2.659; H -1.742 -1.162 2.304; H -3.122 -3.112 2.601; H -3.248 -2.590 0.923; H -2.271 -4.025 1.361; C -1.540 0.846 -3.854; C -0.404 0.260 -3.027; N -0.790 -0.433 -1.802; C -1.814 -1.438 -2.070; C -1.435 -2.503 -3.090; H -2.182 0.082 -4.293; H -2.167 1.512 -3.260; H -1.115 1.427 -4.674; H 0.287 1.051 -2.751; H 0.162 -0.424 -3.674; H -2.093 -1.898 -1.127; H -2.724 -0.940 -2.420; H -2.247 -3.229 -3.163; H -0.533 -3.044 -2.801; H -1.276 -2.091 -4.088; C -0.494 4.326 -0.518; C -0.680 2.890 -0.994; N 0.320 1.920 -0.568; C 1.658 2.489 -0.632; C 2.127 2.872 -2.029; H 0.347 4.829 -0.996; H -0.350 4.390 0.561; H -1.395 4.892 -0.762; H -1.650 2.539 -0.666; H -0.725 2.909 -2.092; H 2.363 1.787 -0.207; H 1.711 3.382 0.002; H 3.125 3.312 -1.973; H 2.183 2.001 -2.680; H 1.468 3.602 -2.501; C 2.273 2.198 2.847; C 0.874 1.794 2.399; N 0.743 0.454 1.841; C 1.248 -0.542 2.779; C 0.642 -0.504 4.175; H 2.641 1.598 3.681; H 2.995 2.126 2.032; H 2.253 3.238 3.180; H 0.198 1.906 3.256; H 0.525 2.496 1.649; H 1.088 -1.521 2.337; H 2.337 -0.437 2.882; H 0.922 0.393 4.730; H -0.447 -0.554 4.139; H 0.998 -1.365 4.744; C -4.126 -0.237 0.000; C -3.213 0.912 -0.320; N -2.039 0.629 0.629; C -2.348 1.217 1.945; C -2.400 2.727 2.036; H -5.016 0.025 0.573; H -4.391 -0.864 -0.851; H -2.646 -0.358 0.714; H -2.824 0.895 -1.334; H -3.604 1.914 -0.132; H -3.322 0.810 2.251; H -1.610 0.843 2.654; H -2.653 3.010 3.060; H -1.447 3.186 1.791; H -3.161 3.159 1.385; C 3.855 -1.618 0.512; C 3.076 -0.379 0.098; N 1.820 -0.622 -0.603; C 2.074 -1.422 -1.799; C 3.069 -0.850 -2.796; H 4.718 -1.313 1.107; H 3.244 -2.282 1.123; H 4.231 -2.189 -0.338; H 3.731 0.242 -0.527; H 2.856 0.206 0.984; H 1.128 -1.585 -2.302; H 2.432 -2.414 -1.494; H 2.761 0.134 -3.146; H 4.078 -0.766 -2.390; H 3.121 -1.512 -3.663"}}, "rates": {"method": "Transition-state theory for this one path, with no tunnelling or recrossing. It's capped where the step or its reverse would outrun the collisions of hard spheres 5 Å across. It's the forward rate alone, in the high-pressure limit, so a small molecule at a reactor's pressure can be far slower, and a surface far faster. The rates aren't checked against measurements, and an error of 10 kJ/mol changes one 8-fold at 300 °C. The methods share their entropies, whose error can be tenfold too, and isn't in the spread.", "200 °C": {"log10_of_the_rate_per_s": {"ωB97M-V": -17.1, "PBE0-D3(BJ)": -16.7, "r²SCAN-D4": -15.7, "ωB97M(2)": -17.6}, "spread_across_methods_in_powers_of_ten": 1.9, "in_ωB97M-V": {"set_by": "the saddle", "ΔH_kJ_per_mol": 272, "log10_of_the_prefactor_of_exp(−ΔH/RT)_per_s": 12.9}}, "300 °C": {"log10_of_the_rate_per_s": {"ωB97M-V": -11.7, "PBE0-D3(BJ)": -11.3, "r²SCAN-D4": -10.5, "ωB97M(2)": -12.1}, "spread_across_methods_in_powers_of_ten": 1.6, "in_ωB97M-V": {"set_by": "the saddle", "ΔH_kJ_per_mol": 272, "log10_of_the_prefactor_of_exp(−ΔH/RT)_per_s": 13.1}}, "400 °C": {"log10_of_the_rate_per_s": {"ωB97M-V": -7.8, "PBE0-D3(BJ)": -7.5, "r²SCAN-D4": -6.8, "ωB97M(2)": -8.2}, "spread_across_methods_in_powers_of_ten": 1.3, "in_ωB97M-V": {"set_by": "the saddle", "ΔH_kJ_per_mol": 272, "log10_of_the_prefactor_of_exp(−ΔH/RT)_per_s": 13.2}}}, "species": [{"species": "W(NEt2)6", "name": "hexakis(diethylamido)tungsten", "formula": "C24H60N6W", "spin": "singlet", "starts_relaxed": {"by the learned potential": 80, "by DFT, until clearly higher": 2}, "in_PBE0-D3(BJ)": {"bonds_to_the_centre": [{"ligand": "NEt2", "count": 4, "distances_Å": {"W–N": 2.047}, "bond_order": 0.85, "relaxed_force_constant_N_per_m": 245, "ligand's_intrinsic_charge_e": -0.27}, {"ligand": "NEt2", "count": 2, "distances_Å": {"W–N": 2.031}, "bond_order": 0.88, "relaxed_force_constant_N_per_m": 269, "ligand's_intrinsic_charge_e": -0.26}], "angles_degrees": {"N–W–N": [90, 180]}, "centre's_charge_e": {"intrinsic": 1.62, "Bader": 2.73}, "dipole_moment_D": 0.0, "highest_filled_level_eV": -5.31, "orbital_gap_eV": 4.18, "zero_point_energy_kJ_per_mol": 2210.5, "entropy_at_298_K_J_per_mol_K": 964, "strongest_harmonic_infrared_bands_[cm⁻¹,km/mol]": [[892, 416], [1044, 504], [1379, 264], [2997, 398], [3055, 447]], "atoms_Å": "W 0.000 0.000 0.000; C 0.712 -4.000 1.414; C 0.220 -3.095 0.289; N -0.463 -1.872 0.687; C -1.522 -2.167 1.642; C -2.509 -3.262 1.251; H 1.269 -4.834 0.981; H -0.099 -4.422 2.008; H 1.382 -3.478 2.097; H -0.440 -3.694 -0.356; H 1.070 -2.819 -0.325; H -1.078 -2.448 2.609; H -2.076 -1.254 1.820; H -3.288 -3.327 2.014; H -2.999 -3.053 0.300; H -2.046 -4.246 1.172; C -1.701 0.803 -3.798; C -0.497 0.246 -3.050; N -0.782 -0.472 -1.814; C -1.704 -1.574 -2.055; C -1.273 -2.598 -3.097; H -2.375 0.023 -4.157; H -2.276 1.490 -3.175; H -1.351 1.359 -4.670; H 0.173 1.061 -2.801; H 0.057 -0.406 -3.738; H -1.858 -2.078 -1.107; H -2.685 -1.180 -2.354; H -2.019 -3.393 -3.145; H -0.317 -3.055 -2.837; H -1.186 -2.173 -4.098; C -0.245 4.282 -0.330; C -0.510 2.920 -0.962; N 0.463 1.872 -0.687; C 1.813 2.342 -0.969; C 2.041 2.981 -2.336; H 0.659 4.760 -0.708; H -0.153 4.220 0.755; H -1.084 4.946 -0.550; H -1.480 2.571 -0.629; H -0.595 3.068 -2.049; H 2.489 1.502 -0.867; H 2.116 3.074 -0.206; H 3.102 3.215 -2.445; H 1.768 2.311 -3.152; H 1.485 3.908 -2.472; C 2.435 2.167 2.707; C 1.010 1.831 2.287; N 0.782 0.472 1.814; C 1.191 -0.502 2.817; C 0.538 -0.372 4.187; H 2.772 1.585 3.567; H 3.141 2.010 1.891; H 2.484 3.221 2.989; H 0.348 2.045 3.136; H 0.709 2.504 1.492; H 0.976 -1.486 2.416; H 2.279 -0.459 2.955; H 0.788 0.564 4.689; H -0.548 -0.444 4.121; H 0.886 -1.186 4.826; C -4.166 -0.131 0.078; C -3.009 0.809 -0.236; N -1.831 0.678 0.613; C -2.161 1.106 1.968; C -2.468 2.587 2.144; H -4.587 0.033 1.071; H -4.969 0.032 -0.645; H -3.858 -1.172 0.008; H -2.700 0.654 -1.264; H -3.392 1.837 -0.187; H -3.027 0.540 2.337; H -1.333 0.840 2.615; H -2.659 2.792 3.200; H -1.627 3.203 1.829; H -3.350 2.906 1.587; C 3.672 -1.859 0.654; C 3.071 -0.556 0.144; N 1.831 -0.678 -0.613; C 2.098 -1.358 -1.875; C 2.959 -0.596 -2.875; H 4.570 -1.639 1.235; H 2.975 -2.388 1.302; H 3.966 -2.534 -0.151; H 3.833 -0.055 -0.468; H 2.887 0.099 0.988; H 1.147 -1.592 -2.339; H 2.587 -2.323 -1.682; H 2.506 0.358 -3.137; H 3.967 -0.404 -2.506; H 3.056 -1.186 -3.789"}}, {"species": "W(NHEt)(NEt2)5", "name": "pentakis(diethylamido)(ethylamido)tungsten", "formula": "C22H56N6W", "spin": "singlet", "starts_relaxed": {"by the learned potential": 104, "by DFT, until clearly higher": 2}, "in_PBE0-D3(BJ)": {"bonds_to_the_centre": [{"ligand": "NHEt", "count": 1, "distances_Å": {"W–N": 2.01}, "bond_order": 0.86, "relaxed_force_constant_N_per_m": 285, "ligand's_intrinsic_charge_e": -0.29}, {"ligand": "NEt2", "count": 3, "distances_Å": {"W–N": 2.026}, "bond_order": 0.88, "relaxed_force_constant_N_per_m": 270, "ligand's_intrinsic_charge_e": -0.26}, {"ligand": "NEt2", "count": 2, "distances_Å": {"W–N": 2.043}, "bond_order": 0.86, "relaxed_force_constant_N_per_m": 249, "ligand's_intrinsic_charge_e": -0.27}], "angles_degrees": {"N–W–N": [86, 89, 90, 91, 92, 93, 176, 177, 178]}, "centre's_charge_e": {"intrinsic": 1.63, "Bader": 2.75}, "dipole_moment_D": 0.19, "highest_filled_level_eV": -5.29, "orbital_gap_eV": 4.14, "zero_point_energy_kJ_per_mol": 2058.3, "entropy_at_298_K_J_per_mol_K": 935, "strongest_harmonic_infrared_bands_[cm⁻¹,km/mol]": [[584, 266], [895, 342], [1045, 419], [2999, 265], [3050, 294]], "atoms_Å": "W 0.000 0.000 0.000; C 3.963 -0.930 1.647; C 2.480 -1.245 1.578; N 1.700 -0.149 1.063; H 4.145 -0.063 2.289; H 4.526 -1.771 2.057; H 4.362 -0.699 0.657; H 2.136 -1.535 2.584; H 2.316 -2.121 0.946; H 2.085 0.729 1.385; C 0.793 4.088 -0.941; C 1.237 2.812 -0.239; N 0.168 1.996 0.309; C -0.655 2.762 1.234; C 0.102 3.431 2.375; H 1.659 4.574 -1.394; H 0.079 3.865 -1.737; H 0.331 4.808 -0.264; H 1.947 3.082 0.558; H 1.792 2.199 -0.938; H -1.397 2.087 1.647; H -1.212 3.535 0.687; H 0.752 4.238 2.035; H 0.714 2.707 2.915; H -0.611 3.861 3.082; C 0.968 0.175 -4.233; C 0.678 0.860 -2.904; N 1.100 0.156 -1.704; C 2.446 -0.381 -1.824; C 3.563 0.649 -1.919; H 0.598 -0.851 -4.251; H 2.032 0.152 -4.473; H 0.465 0.723 -5.033; H 1.138 1.860 -2.938; H -0.392 1.029 -2.822; H 2.503 -1.033 -2.704; H 2.633 -1.020 -0.966; H 3.656 1.215 -0.992; H 4.515 0.147 -2.103; H 3.401 1.356 -2.736; C -0.561 -1.184 4.021; C -0.500 0.007 3.070; N -1.053 -0.197 1.739; C -2.453 -0.590 1.803; C -3.345 0.234 2.724; H -0.168 -0.886 4.996; H 0.045 -2.017 3.662; H -1.577 -1.549 4.175; H 0.538 0.308 2.956; H -1.012 0.851 3.553; H -2.535 -1.643 2.113; H -2.854 -0.542 0.796; H -4.385 -0.066 2.576; H -3.111 0.093 3.780; H -3.276 1.302 2.508; C -1.460 -3.928 0.560; C -0.303 -2.972 0.820; N -0.029 -2.014 -0.242; C 0.247 -2.708 -1.494; C 1.356 -3.749 -1.447; H -1.269 -4.611 -0.270; H -1.630 -4.537 1.450; H -2.382 -3.385 0.347; H -0.506 -2.409 1.723; H 0.596 -3.568 1.026; H -0.669 -3.199 -1.850; H 0.491 -1.955 -2.237; H 2.284 -3.323 -1.061; H 1.099 -4.615 -0.834; H 1.552 -4.112 -2.458; C -2.407 -1.011 -3.121; C -2.525 -0.828 -1.614; N -1.720 0.254 -1.059; C -2.324 1.539 -1.389; C -3.575 1.891 -0.596; H -1.385 -1.254 -3.404; H -2.709 -0.120 -3.675; H -3.053 -1.831 -3.445; H -3.583 -0.668 -1.369; H -2.235 -1.755 -1.125; H -1.578 2.315 -1.234; H -2.579 1.563 -2.457; H -3.970 2.851 -0.937; H -4.368 1.151 -0.718; H -3.354 1.976 0.466"}}, {"species": "C2H4", "name": "ethylene", "formula": "C2H4", "smiles": "C=C", "spin": "singlet"}], "run_times": ["search over shapes, conformers and spins, with the learned potential OrbMol-v2, 3 runs (6 to 91 atoms): 14 to 6,318 s each on 4 vCPUs (AMD EPYC).", "PBE0-D3(BJ) relaxations and vibrations, in the DFT code, 2 runs (85 to 91 atoms): 164 to 196 s each on one H200.", "single points in four functionals, with PBE0's charges and bond orders, in the DFT code, 3 runs (85 to 91 atoms): 80 to 143 s each on one H200.", "PBE0-D3(BJ) relaxations and vibrations, in the DFT code (6 atoms): 10 s on 4 vCPUs (AMD EPYC).", "single points in four functionals, with PBE0's charges and bond orders, in the DFT code (6 atoms): 17 s on 4 vCPUs (AMD EPYC).", "PBE0 single points without and with spin–orbit coupling, in the DFT code, 3 runs (85 to 91 atoms): 91 to 174 s each on 32 vCPUs (AMD EPYC).", "PBE0 single points without and with spin–orbit coupling, in the DFT code (6 atoms): 3 s on 4 vCPUs (AMD EPYC).", "search for the saddle point, with the learned potential OrbMol-v2 (91 atoms): 10,660 s on 4 vCPUs (AMD EPYC).", "PBE0-D3(BJ) saddle search and vibrations, in the DFT code (91 atoms): 103 s on one H200."]}